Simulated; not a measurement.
{"formula": "K4(H3AsO4)(HSO4)2(SO4)", "space_group": "P-1", "property": "band gap", "method": {"name": "HSE06, without phonons or spin–orbit coupling, but for the values that name the coupling", "program": "dft"}, "notes": ["Whether the gap is direct is left open, since the calculated cell is nearly 2 copies of a smaller one, whose bands it folds together."], "structure": {"cell": {"a": 8.896, "b": 10.113, "c": 10.69, "alpha": 72.57, "beta": 66.31, "gamma": 65.29}, "sites": [["K", "2i", 0.2167, 0.0456, 0.0063], ["K", "2i", 0.2323, 0.5726, 0.0951], ["K", "2i", 0.2441, 0.924, 0.3988], ["K", "2i", 0.2678, 0.479, 0.509], ["H", "2i", 0.1869, 0.4101, 0.8512], ["H", "2i", 0.2192, 0.7746, 0.8638], ["H", "2i", 0.2581, 0.2617, 0.2557], ["H", "2i", 0.3233, 0.1164, 0.6453], ["H", "2i", 0.3292, 0.7411, 0.6289], ["As", "2i", 0.4728, 0.8181, 0.7192], ["S", "2i", 0.0333, 0.6968, 0.7699], ["S", "2i", 0.0441, 0.1808, 0.6888], ["S", "2i", 0.4664, 0.3251, 0.8151], ["O", "2i", 0.0111, 0.1433, 0.8386], ["O", "2i", 0.0342, 0.5444, 0.7949], ["O", "2i", 0.06, 0.0606, 0.6304], ["O", "2i", 0.0726, 0.7205, 0.8821], ["O", "2i", 0.0778, 0.6772, 0.3507], ["O", "2i", 0.1412, 0.1969, 0.2343], ["O", "2i", 0.1677, 0.7202, 0.6351], ["O", "2i", 0.2253, 0.2071, 0.6211], ["O", "2i", 0.2739, 0.3194, 0.8851], ["O", "2i", 0.3129, 0.7988, 0.8739], ["O", "2i", 0.3325, 0.3092, 0.2654], ["O", "2i", 0.4282, 0.8241, 0.1412], ["O", "2i", 0.4442, 0.7591, 0.5992], ["O", "2i", 0.4771, 0.9863, 0.6819], ["O", "2i", 0.4721, 0.4381, 0.8698], ["O", "2i", 0.4992, 0.3606, 0.6655]], "relaxed_in": "r²SCAN", "starting_structure": "a calculated one from the Materials Project"}, "values": {"band_gap_eV": 6.41, "gap_type": null, "least_direct_gap_eV": null, "band_gap_with_spin_orbit_eV": 6.41}, "ground_state": {"method": "r²SCAN", "program": "dft", "energy_above_hull_meV_per_atom": 0, "band_gap_eV": 5.12, "magnetic_order": "none"}, "notes_on_the_results": {"notes": ["Spin–orbit coupling doesn't change the gap in r²SCAN on this structure, and so is taken not to change HSE06's."], "on_the_method": {"known_error": "In our tests on 19 crystals other than halides to which it gave over 6 eV, HSE06 missed the measured gap, mostly an edge of absorption, by 0.65 eV on average, and was usually too narrow."}}, "run_times": {"this_property": ["HSE06 single point with band energies (58 atoms, 12 k-points, bands at 6 k-points): 54 s on 32 vCPUs (AMD EPYC).", "r²SCAN+SOC single point with band energies (58 atoms, 18 k-points, with a search for the band edges over many further k-points): 66 s on 16 vCPUs (AMD EPYC).", "Together these used 46 vCPU-minutes.", "Of these, the runs added for a study of the band edges with spin–orbit coupling (methods run: r²SCAN+SOC) used 18 vCPU-minutes.", "A calculation may also rest on runs that weren't added for it."]}}